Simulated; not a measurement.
{"formula": "C14H11NO3S", "space_group": "P-1", "property": "Bader charges", "method": {"name": "r²SCAN+rVV10, with Bader's analysis of the density", "program": "our DFT code", "known_error": "In our tests on over 100 crystals, our DFT code's and VASP's mean charges of an element differed by 0.01 e in the median, and by about 0.3 e at most, in perchlorates, where our DFT code's match a calculation with all the electrons."}, "notes": ["Sites are numbered by element in the order of the structure's list, and are given only where an element's atoms differ by 0.05 e or more.", "A Bader charge is not an oxidation state: in a salt it's usually smaller, and in an alloy it also counts how the atoms share the space.", "Our own script averages the atoms' charges, and gives any maximum of the density on a bond between two like atoms of a non-metal or metalloid to those atoms.", "The remaining notes are on the crystal's structure and ground state.", "In a crystal of molecules, the gap in r²SCAN+rVV10 was typically 35 to 45% narrower than by G₀W₀ in our tests."], "values": {"mean_charges_e": {"C": 0.2, "H": 0.17, "O": -1.2, "N": -1.36, "S": 0.33}, "charges_of_unlike_sites_e": {"C1": 0.35, "C2": -0.03, "C3": -0.05, "C4": 0.0, "C5": -0.01, "C6": 1.54, "C7": -0.01, "C8": 1.03, "C9": 0.55, "C10": 0.01, "C11": -0.25, "C12": -0.02, "C13": -0.04, "C14": -0.29, "H1": 0.08, "H2": 0.52, "H3": 0.09, "H4": 0.04, "H5": 0.11, "H6": 0.11, "H7": 0.04, "H8": 0.11, "H9": 0.06, "H10": 0.62, "H11": 0.06, "O1": -1.19, "O2": -1.28, "O3": -1.13}, "mean_basin_volumes_Å3": {"C": 9.6, "H": 5.7, "O": 17.1, "N": 14.3, "S": 26.9}}, "structure": {"cell": {"a": 6.591, "b": 7.912, "c": 11.845, "alpha": 78.74, "beta": 75.22, "gamma": 85.71}, "sites": [["C", "2i", 0.0183, 0.1664, 0.3716], ["C", "2i", 0.0226, 0.1121, 0.7279], ["C", "2i", 0.1571, 0.9054, 0.3096], ["C", "2i", 0.1663, 0.8513, 0.6619], ["C", "2i", 0.1811, 0.0453, 0.3606], ["C", "2i", 0.1822, 0.6011, 0.5794], ["C", "2i", 0.188, 0.9906, 0.7116], ["C", "2i", 0.2942, 0.491, 0.813], ["C", "2i", 0.3204, 0.7114, 0.6222], ["C", "2i", 0.3486, 0.7515, 0.0093], ["C", "2i", 0.3984, 0.3816, 0.8957], ["C", "2i", 0.3913, 0.6281, 0.1037], ["C", "2i", 0.4334, 0.6069, 0.7107], ["C", "2i", 0.4734, 0.1664, 0.0604], ["H", "2i", 0.0367, 0.2225, 0.7668], ["H", "2i", 0.1066, 0.3547, 0.4611], ["H", "2i", 0.194, 0.7794, 0.9933], ["H", "2i", 0.2816, 0.8073, 0.3003], ["H", "2i", 0.272, 0.5485, 0.1677], ["H", "2i", 0.3167, 0.0543, 0.395], ["H", "2i", 0.3323, 1.0085, 0.7355], ["H", "2i", 0.4597, 0.064, 0.1366], ["H", "2i", 0.4454, 0.4743, 0.3368], ["H", "2i", 0.4422, 0.3059, 0.5137], ["H", "2i", 0.4836, 0.3068, 0.2555], ["O", "2i", 0.1045, 0.4868, 0.8228], ["O", "2i", 0.2414, 0.4669, 0.5407], ["O", "2i", 0.4705, 0.7878, 0.518], ["N", "2i", 0.0035, 0.3163, 0.42], ["S", "2i", 0.2541, 0.2391, 0.0133]], "relaxed_in": "r²SCAN+rVV10", "starting_structure": "a measured one from the Crystallography Open Database"}, "ground_state": {"method": "r²SCAN+rVV10", "program": "our DFT code", "energy_above_hull_meV_per_atom": 218, "magnetic_order": "none"}, "run_times": {"this_property": ["Our DFT code, r²SCAN+rVV10 single point with Bader charges (60 atoms, 72 k-points): 49 s on 16 vCPUs (AMD EPYC)."]}}